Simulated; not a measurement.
{"step": "Si3H8* → SiH3SiH2SiH2* + H*", "covered_by": "Br*, 12 in the cell, or 8.8 a nm²", "face": "C54-TiSi₂(111)", "about": "Part of a network of reactions for the thermal atomic layer deposition of TiSi2 on itself. The slab was cut from the crystal at rev-vdW-DF2's lattice (a = 4.805, b = 8.267, c = 8.541 Å), and is 6.9 Å thick, with its lowest 42% of atoms held and Si outermost. In rev-vdW-DF2 it had the lowest surface energy of 26 endings of 9 low-index faces that aren't polar, each in its smallest cell, at chemical potentials midway between those of the film's equilibria with its two neighbouring solids. In rev-vdW-DF2's tests of this slab with Cl, CO and an adatom, a finer k-mesh than the energies' moved an energy of adsorption by up to 0.01 eV (1.1%), a wider cell (where the site was the same) by 0.006 eV (0.5%), and more held layers by 0.04 eV (3.5%), where the percentages are of those energies' mean size. The film is taken to be this form of the crystal, though it may grow in another, or be amorphous.", "method": "Plane-wave PAW DFT in our DFT code. rev-vdW-DF2 made the structures and vibrations, from starts that learned potentials proposed, and r²SCAN+rVV10, optB88-vdW and RPBE are single points on those structures. optB88-vdW is close kin to rev-vdW-DF2, so their agreement shows little. RPBE has no dispersion, so it binds large fragments too weakly, to the slab and to each other. A star marks what is adsorbed. Energies are electronic, with no zero-point energy unless they say so. PET-MAD ran with D3 dispersion. The slab is Ti24Si48, with its lowest 30 atoms held, in a cell of 1.36 nm² by 27.5 Å, with a dipole correction. Its k-mesh is 2×2 shifted for structures and 3×3 for energies, which are extrapolated from a Gaussian smearing of 0.2 eV. Each energy had a search for lower electronic states. rev-vdW-DF2's also tested for a magnet, and the other methods have spin only where it found one. In a bond or a structure the slab's atoms are marked (s) and the layer's (l), and z is from the slab's highest atom under the layer alone. Atoms count as bonded within 1.22 times the sum of their covalent radii plus 0.1 Å, and hollows of different stacking aren't told apart. Wavenumbers are with the slab held still, so by the reduced mass the stretch of a bond to one of its atoms is too low, by up to about half where that atom is much the lighter. The layer is held still too, so the stretch of a heavy atom's bond to one of its light atoms can be several times too low. The layer's copies are spectators, and whatever the equation names is added to them. Every structure has that same count, which stay whole on the slab but are arranged anew, and its energy is taken against the layer alone, as its own search arranged it, which needn't be the lowest way. What is added can squeeze the spectators into the rest of a small cell, which can cost more than on a wide face at this coverage. Only a metal atom that is added, bare or in a complex, may bond to spectators, and not if one of its ligands is their like. Any other bond to one counts as another species, and so as another step. Whether such a layer would form, or last at a process's temperature, isn't tested here. Each reactant and product is at its lowest found, in a cell of its own with the whole layer. But Si3H8* was sought by landing the free molecule, so a lower form may lie behind a barrier. A path may pass through such a form, and the values still count from the given one.", "the_layer_alone_in_rev-vdW-DF2": {"copies_by_their_bonds": {"Br to 1 Si and 1 Ti": 5, "Br to 1 Si": 4, "Br to 1 Si and 2 Ti": 2, "Br to 2 Si and 1 Ti": 1}, "it_rebuilds_the_face": "It moves atoms of the slab by up to about 1.8 Å."}, "search": "The learned potential PET-MAD began 18 scans and 40 guesses with the bonds half made, tried tops in 112 further arrangements of the spectators, and refined the lowest. DFT tried 3 of its lowest paths, and a lower one may exist. Moves between sites, of the spectators too, are taken to be faster than the step.", "known_errors": ["Against 15 barriers of small molecules on Ru, Rh, Ir and NiAl, derived from measurements (three are those of functionals that match molecular beams, one of them RPBE), the mean absolute error was 0.41 eV (46% of the mean size) in rev-vdW-DF2, 0.50 (55%) in r²SCAN+rVV10, 0.35 (39%) in optB88-vdW and 0.16 (18%) in RPBE. On average rev-vdW-DF2 put the 7 from the gas 0.56 eV (77%) too low, the 5 splittings on the surface 0.29 eV (31%) too low and the 3 recombinations 0.28 eV (22%) too high. In rev-vdW-DF2, 29 differences between them of over 0.2 eV (0.87 on average) were 58% off, and 86% had the right sign. So rev-vdW-DF2 missed our pass mark (0.2 eV and 25%, with differences under 50% off and 85% right in sign). RPBE met it. Trends between faces are barely tested. No measured case had a halogen, a precursor or a large ligand, or was on Mo or a silicide.", "That check is of clean faces. Among spectators only two values were checked, water's binding among O on Ru and CO's barrier to burning among O on Rh (with 0.44 of a layer, against the measured 0.5), and the mean absolute error was 0.18 eV (20% of the mean size) in rev-vdW-DF2, 0.33 (37%) in r²SCAN+rVV10, 0.18 (21%) in optB88-vdW and 0.27 (30%) in RPBE. These are too few for a pass.", "A lower arrangement may exist. A fragment that is no step's reactant has seldom had such a start.", "Of 161 random states and tops on covered faces, a search twice as long from another seed found one lower by over 0.1 eV for 29 (18%), by 1.12 eV at most, and only a higher one for 25. It found one for 1 of the 2 that had none.", "In 14 random cases with no spin in the narrower cells, VASP's r²SCAN+rVV10 gave the saddles' heights over their two ends within 0.008 eV of this program's on average (1.0% of their mean size), and 0.04 eV at worst."], "outcome": "The top is a saddle that was converged on DFT's forces, with a negative curvature along its mode. DFT relaxations from its two sides gave the structures before and after it. Those could stop at 0.05 eV/Å, so either may be a shelf and no true minimum.", "top_above_the_free_molecule_eV": {"covered": {"r²SCAN+rVV10": 1.24, "optB88-vdW": 1.15, "RPBE": 2.53, "signs": "agree"}, "clean": {"rev-vdW-DF2": -0.63, "r²SCAN+rVV10": -0.65, "optB88-vdW": -0.43, "RPBE": 0.55}}, "top_above_the_products_eV": {"covered": {"r²SCAN+rVV10": 1.57, "optB88-vdW": 1.65, "RPBE": 1.62}, "clean": {"rev-vdW-DF2": 0.59, "r²SCAN+rVV10": 0.64, "optB88-vdW": 0.62, "RPBE": 0.45}}, "rise_of_the_top_from_the_clean_face_eV": {"r²SCAN+rVV10": 1.89, "optB88-vdW": 1.58, "RPBE": 1.98, "signs": "agree"}, "rates": {"about": "By transition-state theory, at kT/h over the highest in free energy of the top and the two sides, with no tunnelling, diffusion or count of equivalent paths. Where two fragments meet, a constant is per site, and is to be multiplied by both coverages. The adsorbate's atoms vibrate harmonically on a rigid slab, with imaginary modes and those under 50 cm⁻¹ raised to that, which understates the entropy of what is loosely bound. They leave out the layer's own vibrations and the entropy of its arrangements. The reactants apart have no energy here, so no rise to them is counted.", "°C": [200, 300, 400], "backward": {"rev-vdW-DF2_zero_point_change_to_the_top_eV": -0.09, "rev-vdW-DF2_prefactor_over_the_top_at_300_°C_per_s": "4.1e+13", "log10_rate_constant_per_s": {"rev-vdW-DF2": [-2.5, 0.4, 2.4], "r²SCAN+rVV10": [-2.3, 0.6, 2.6], "optB88-vdW": [-3.1, -0.1, 2.0], "RPBE": [-2.7, 0.2, 2.3], "range": [0.8, 0.7, 0.6], "range_without_RPBE": [0.8, 0.7, 0.6]}}}, "in_rev-vdW-DF2": {"apart": {"H*": "H to 1 Si and 1 Ti", "SiH3SiH2SiH2*": "Si to 1 Si"}, "along_the_path": {"before": {"eV_against_the_top_on_the_structures_mesh": -1.28, "parting_Si1–H4_Å": 1.51, "bonded": "no bond to the slab"}, "top": {"eV_against_the_top_on_the_structures_mesh": 0.0, "parting_Si1–H4_Å": 2.01, "bonded": "Si to 1 Si; H to 1 Si"}, "after": {"eV_against_the_top_on_the_structures_mesh": -0.96, "parting_Si1–H4_Å": 3.41, "bonded": "Si to 1 Si; H to 1 Si and 2 Ti"}}, "at_the_top": {"bonds_to_the_slab_Å": {"Si1–Si(s)": [2.59], "H4–Si(s)": [1.59]}, "own_bonds_Å": {"Si1–H2": 1.5, "Si1–H3": 1.5, "Si1–Si5": 2.36, "Si5–H6": 1.5, "Si5–H7": 1.49, "Si5–Si8": 2.35, "Si8–H9": 1.49, "Si8–H10": 1.49, "Si8–H11": 1.49}, "bader_charge_e": -0.28, "bader_charges_e": {"Si1": 1.35, "Si5": 1.36, "Si8": 1.97}, "work_function_eV": {"the_layer_alone": 5.2, "with_it": 5.01}, "wavenumbers_cm-1": "862i 33 42 72 80 92 101 140 198 333 386 388 435 445 487 519 608 641 675 717 849 883 894 913 916 1590 2108 2126 2133 2144 2158 2159 2168", "to_the_nearest_spectators_Å": ["H4–Br(l) 2.23", "H4–Br(l) 2.95", "Si1–Br(l) 3.34"], "structure_Å": "Si1 0.00 0.00 2.11; H2 -0.16 1.48 2.28; H3 -1.30 -0.65 2.46; H4 -0.15 -1.22 0.52; Si5 1.66 -0.85 3.55; H6 1.08 -2.06 4.21; H7 2.92 -1.24 2.86; Si8 2.12 0.85 5.11; H9 3.08 0.35 6.15; H10 0.86 1.28 5.78; H11 2.72 2.02 4.41; Si(s) 0.20 -0.04 -0.48; Br(l) 0.19 -3.39 0.92; Br(l) -2.94 -2.05 0.07; Br(l) 2.79 1.53 1.12"}}, "notes": ["In rev-vdW-DF2 the reactant's state has a rearranged layer and slab, which by themselves lie 0.73 eV below those against which the top is taken. The path wasn't joined to it, so no energy or rate is taken from that state."], "doubts": ["Some of these results are doubtful; see the notes after them."], "notes_on_the_results": {"doubts": ["H*, with the layer, moves an atom of the slab by about 2.14 Å, so it doesn't simply lie on the face as that was cut.", "SiH3SiH2SiH2*, with the layer, moves an atom of the slab by about 1.76 Å, so it doesn't simply lie on the face as that was cut.", "The top, with the layer, moves an atom of the slab by about 1.82 Å, so it doesn't simply lie on the face as that was cut.", "The layer itself may not last. In rev-vdW-DF2 a structure of it in which one of the slab's atoms left its site lay 0.65 eV lower, and was set aside."]}, "run_times": ["a search for a fragment's layers with the learned potential PET-MAD (96 atoms): 2,700 s on 16 vCPUs (AMD EPYC).", "anneals by molecular dynamics, and relaxations with a learned potential, and not DFT (84 atoms): 110 s on one shared H100.", "relaxations with a learned potential, and not DFT (84 atoms): 3 s on one shared H100.", "rev-vdW-DF2 relaxation of a slab in our DFT code, 5 runs (84 atoms): 79 to 117 s each on 16 vCPUs (AMD EPYC).", "rev-vdW-DF2 single point on a slab in our DFT code, with a search for lower electronic states, 4 runs (84 to 95 atoms): 42 to 469 s each on 16 vCPUs (AMD EPYC, Intel Xeon).", "a search for a fragment's poses with the learned potential PET-MAD (83 atoms): 1,193 s on 16 vCPUs (AMD EPYC).", "a search for a step's saddles with the learned potential PET-MAD, 2 runs (83 to 95 atoms): 740 to 1,845 s each on 16 vCPUs (AMD EPYC, Intel Xeon).", "a search for a fragment's poses among spectators with the learned potential PET-MAD (95 atoms): 985 s on 16 vCPUs (Intel Xeon).", "rev-vdW-DF2 search for a saddle and its ends in our DFT code, with the learned potential PET-MAD choosing the steps (95 atoms): 1,674 s on 16 vCPUs (Intel Xeon).", "r²SCAN+rVV10 single point on a slab in our DFT code, with a search for lower electronic states, 2 runs (84 to 95 atoms): 186 to 465 s each on 16 vCPUs (AMD EPYC, Intel Xeon).", "optB88-vdW single point on a slab in our DFT code, with a search for lower electronic states, 2 runs (84 to 95 atoms): 57 to 72 s each on 16 vCPUs (AMD EPYC, Intel Xeon).", "RPBE single point on a slab in our DFT code, with a search for lower electronic states, 2 runs (84 to 95 atoms): 35 to 68 s each on 16 vCPUs (AMD EPYC).", "rev-vdW-DF2 force constants of an adsorbate by finite differences in our DFT code, 2 runs (95 atoms): 536 to 750 s each on 16 vCPUs (AMD EPYC, Intel Xeon)."]}